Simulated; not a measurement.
{"formula": "CsReF8", "space_group": "P4/nmm", "property": "Seebeck coefficient against doping and temperature", "of": {"carriers": "electrons"}, "method": {"name": "Boltzmann equation at a constant relaxation time, on HSE06's bands with spin–orbit coupling, as our own script fitted them to its levels and r²SCAN's", "program": "The DFT code and BoltzTraP2 26.3.1", "known_error": "In our only tests with gaps over 1 eV in r²SCAN, on three oxides and TiCoSb, whose gaps reach 2.2 eV, it fell short of all 14 measured coefficients, typically by a third."}, "notes": ["BoltzTraP2 interpolated the bands from 24 k-points that symmetry leaves distinct, and misses further points near the edges by about 1 meV.", "Each mass is that of one parabolic band with as many electrons and the same conductivity or Seebeck coefficient.", "While one sign of carrier conducts, the coefficient depends on how the relaxation time changes with energy, and not on its length. The second set of values has scattering in proportion to the density of states, which in doped crystals missed measurements by more, nearly always falling short, and sometimes had the wrong sign.", "Doping only moves the Fermi level in the static crystal's bands, which is crude at 10²¹ per cm³. Phonon drag and polarons are left out, and whether the crystal can be so doped or so heated isn't calculated.", "The remaining notes are on the crystal's structure and ground state.", "The gap of a halide in r²SCAN is typically 25 to 35% too narrow, by our tests."], "caution": "Some of these results are doubtful; see the notes after them.", "structure": {"origin_choice": 2, "cell": {"a": 7.871, "c": 5.106}, "sites": [["Cs", "2a", 0.75, 0.25, 0], ["Re", "2c", 0.25, 0.25, 0.3856], ["F", "8i", 0.25, 0.0467, 0.583], ["F", "8j", 0.1068, 0.1068, 0.1816]], "relaxed_in": "r²SCAN", "starting_structure": "a calculated one from the Materials Project"}, "values": {"net_doping_per_cm3": [1e+18, 1e+19, 1e+20, 1e+21], "seebeck_coefficient_microvolt_per_K": {"300 K": [-801, -603, -404, -200], "600 K": [-811, -612, -413, -208], "900 K": [-812, -614, -415, -210]}, "seebeck_coefficient_with_scattering_by_density_of_states_microvolt_per_K": {"300 K": [-812, -614, -415, -211], "600 K": [-815, -617, -418, -212], "900 K": [-815, -616, -417, -212]}, "seebeck_coefficient_by_axis_microvolt_per_K": {"a": {"300 K": [-779, -581, -383, -189], "600 K": [-824, -625, -427, -226], "900 K": [-829, -630, -431, -228]}, "c": {"300 K": [-802, -604, -404, -200], "600 K": [-810, -612, -413, -208], "900 K": [-812, -613, -414, -210]}}, "conductivity_over_relaxation_time_1e18_per_ohm_m_s": {"300 K": [0.0018, 0.018, 0.18, 1.8], "600 K": [0.0013, 0.013, 0.13, 1.2], "900 K": [0.00093, 0.0093, 0.092, 0.86]}, "conductivity_over_relaxation_time_by_axis_1e18_per_ohm_m_s": {"a": {"300 K": [6.5e-05, 0.00065, 0.0064, 0.056], "600 K": [4.5e-05, 0.00045, 0.0044, 0.042], "900 K": [3.5e-05, 0.00035, 0.0035, 0.033]}, "c": {"300 K": [0.0054, 0.054, 0.53, 5.2], "600 K": [0.0037, 0.037, 0.37, 3.5], "900 K": [0.0027, 0.027, 0.27, 2.5]}}, "fermi_level_above_the_conduction_band_bottom_eV": {"300 K": [-0.2, -0.14, -0.08, -0.01], "600 K": [-0.43, -0.31, -0.19, -0.06], "900 K": [-0.67, -0.49, -0.31, -0.12]}, "conductivity_mass_in_electron_masses": {"300 K": [15, 15, 15, 16], "600 K": [22, 22, 22, 24], "900 K": [30, 30, 31, 33]}, "seebeck_mass_in_electron_masses": {"300 K": [11, 11, 11, 9.6], "600 K": [5.8, 5.8, 5.8, 5.2], "900 K": [3.9, 3.9, 3.9, 3.5]}, "highest_power_factor_over_relaxation_time_1e10_W_per_m_K2_s": {"300 K": 7.0, "600 K": 5.2, "900 K": 3.8}, "doping_at_that_power_factor_per_cm3": {"300 K": 1e+21, "600 K": 1e+21, "900 K": 1e+21}, "seebeck_coefficient_at_that_power_factor_microvolt_per_K": {"300 K": -200, "600 K": -208, "900 K": -210}, "gap_of_these_bands_eV": 3.69}, "ground_state": {"method": "r²SCAN", "program": "dft", "energy_above_hull_meV_per_atom": 0, "magnetic_order": "none"}, "notes_on_the_results": {"notes": ["The electrons are so heavy that they may hop rather than move in bands, which the calculation assumes.", "The bands are r²SCAN's, corrected by a fit to HSE06's own levels at 24 k-points. Near the edges the fit misses a point that is left out of it by about 4 meV, on average.", "The bands have a gap of 3.69 eV, against a gap of 2.25 eV in r²SCAN with spin–orbit coupling.", "Within 0.3 eV of their bottom, the conduction bands have minima at Γ (one valley) and at M (one valley, 0.01 eV higher). Near the valence band's top the fit misses one of HSE06's own levels by 25 meV. Valleys with a barrier of under 15 meV between them count as one.", "The values without an axis are for grains of all orientations side by side. It can conduct under 5% as well in the plane of a and b as it does at best, so the coefficient there is of little use.", "The highest power factor is sought among the dopings of 10¹⁷ to 10²¹ per cm³ that give the coefficient the carriers' own sign, and leave the Fermi level within 0.5 eV of the gap. At 300, 600 and 900 K it is still rising at one of those limits."]}, "run_times": {"this_property": ["r²SCAN+SOC single point with band energies, 4 runs (20 atoms, 45 k-points): from 12 s (bands at 4 k-points) to 33 s (bands at 24 k-points) on 16 vCPUs (Intel Xeon), summing to 94 s.", "Gaussian-process model of a hybrid's correction to the bands, 3 runs: 1 s each on 4 vCPUs (AMD EPYC), summing to 3 s.", "HSE06+SOC single point with band energies, 2 runs (20 atoms, 16 k-points, light settings): 2.4 min (bands at 8 k-points) and 2.5 min (bands at 9 k-points) on 32 vCPUs (Intel Xeon).", "BoltzTraP2, band interpolation and Boltzmann transport (20 atoms, 20 bands, 24 irreducible k-points): 3 s on 4 vCPUs (AMD EPYC).", "BoltzTraP2, band interpolation and search for valleys (20 atoms, 20 bands, 24 irreducible k-points): 1 s on 4 vCPUs (AMD EPYC).", "Together these used 3.0 vCPU-hours."]}}